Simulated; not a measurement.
{"formula": "SrLaPd2As2", "space_group": "P-3m1", "property": "plasma frequency and Fermi velocity", "method": {"name": "r²SCAN", "program": "The DFT code and BoltzTraP2 26.3.1", "known_error": "In our tests on 28 metals, its plasma frequencies missed the measured ones by 13% in the median and were mostly too high, most of all in the magnets Fe and FeSn, at 1.7 and 2.6 times the measured."}, "notes": ["BoltzTraP2 interpolated the bands from 444 irreducible k-points. The sums over the Fermi surface are at 300 K, without spin–orbit coupling. The plasma frequency is Drude's, unscreened. All electrons are taken to have one mean free path λ, which isn't calculated. Correlations that make electrons heavier are left out."], "values": {"plasma_frequency_eV": 3.55, "rms_fermi_velocity_1e5_m_per_s": 6.82, "resistivity_times_mean_free_path_1e-16_ohm_m2": 27.2, "lowest_plasma_frequency_eV": 0.54, "highest_plasma_frequency_eV": 4.33, "resistivity_times_mean_free_path_along_best_axis_1e-16_ohm_m2": 18.3, "resistivity_times_mean_free_path_along_worst_axis_1e-16_ohm_m2": null}, "structure": {"cell": {"a": 4.346, "c": 8.469}, "sites": [["Sr", "1a", 0, 0, 0], ["La", "1b", 0, 0, 0.5], ["Pd", "2d", "1/3", "2/3", 0.256], ["As", "2d", "1/3", "2/3", 0.7389]], "relaxed_in": "r²SCAN", "starting_structure": "a calculated one from the Alexandria database"}, "ground_state": {"method": "r²SCAN", "program": "dft", "energy_above_hull_meV_per_atom": 0, "magnetic_order": "none"}, "notes_on_the_results": {"notes": ["The plasma frequency is 4.33 eV in the ab plane and 0.54 along c, with a root mean square of 3.55. On their own k-mesh, these sums have 0.24 states per eV and atom at the Fermi level.", "The resistivity times λ is 18.3 × 10⁻¹⁶ Ω m² in the ab plane and 1300 along c, with a harmonic mean of 27.2. A product of over 999 isn't given as a value, since it is only rough, and the k-mesh's noise can make it far too low."]}, "run_times": {"this_property": ["r²SCAN single point with band energies, 2 runs (6 atoms, 405 k-points): 14 s (bands at 69 k-points) and 23 s (bands at 192 k-points) on 4 vCPUs (AMD EPYC).", "r²SCAN single point with band energies, 3 runs (6 atoms, 405 k-points): from 10 s (bands at 444 k-points) to 14 s (bands at 320 k-points) on 16 vCPUs (AMD EPYC), summing to 34 s.", "BoltzTraP2, band interpolation and Boltzmann transport, 3 runs (6 atoms, 4 bands): from 4 s (69 irreducible k-points) to 6 s (444 irreducible k-points) on 4 vCPUs (AMD EPYC), summing to 14 s.", "Together these used 12 vCPU-minutes."]}}